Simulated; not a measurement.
{"formula": "LaScZn2In2", "space_group": "P3m1", "property": "relaxed structure and formation energy", "method": {"name": "r²SCAN", "program": "dft", "known_error": "On alloys and other crystals with few anions or none in our tests, it missed measured formation enthalpies by 0.05 eV per atom and volumes by 1.5% on average. Its competing phases and elements may have used any of our builds. Put on one zero, their energies agreed within 0.13 meV per atom in nine of ten, but about one magnetic run in fifty ended in another state."}, "notes": ["The hull is built from a list of measured and predicted phases of these elements, in the same method. Most of those were relaxed by a learned potential and then loosely by DFT, which in a few left the potential's cell as it was.", "In our tests the cohesive energies of 22 transition metals missed by 0.4 eV per atom on average, and a compound carries its elements' errors in proportion.", "The states at the Fermi level are averaged over about 0.1 eV.", "A label such as Zn1 counts that element's sites, in the structure's order.", "Our list of phases has no other structure of this formula, so none was compared."], "structure": {"cell": {"a": 4.601, "c": 7.511}, "sites": [["La", "1a", 0, 0, 0], ["Sc", "1a", 0, 0, 0.4983], ["Zn", "1b", "1/3", "2/3", 0.3253], ["Zn", "1c", "2/3", "1/3", 0.7644], ["In", "1b", "1/3", "2/3", 0.7015], ["In", "1c", "2/3", "1/3", 0.2549]], "relaxed_in": "r²SCAN", "before_relaxation": {"source": "a calculated one from the Open Quantum Materials Database", "space_group": "P3m1", "cell": {"a": 4.642, "c": 7.43}, "sites": [["La", "1a", 0, 0, 0], ["Sc", "1a", 0, 0, 0.4986], ["Zn", "1b", "1/3", "2/3", 0.3183], ["Zn", "1c", "2/3", "1/3", 0.7709], ["In", "1b", "1/3", "2/3", 0.7033], ["In", "1c", "2/3", "1/3", 0.2521]]}}, "values": {"formation_energy_eV_per_atom": -0.535, "energy_above_hull_meV_per_atom": 4, "cohesive_energy_eV_per_atom": 3.15, "band_gap_eV": 0.0, "states_at_fermi_level_per_eV_per_atom": 0.21, "unenhanced_sommerfeld_coefficient_mJ_per_K2_per_mol_of_atoms": 0.5, "density_g_per_cm3": 6.56, "volume_Å3_per_atom": 22.95, "magnetic_order": "none", "dimensions_of_bonding": 3, "is_polar": true, "nearest_neighbours_Å": {"Zn–In": 2.7, "Sc–Zn": 2.96, "La–Zn": 3.19}, "neighbours": {"La": "6 Zn (3 at 3.19 and 3 at 3.61 Å), 6 In (3 at 3.27 and 3 at 3.48 Å) and 2 Sc at 3.74 and 3.77 Å", "Sc": "6 Zn (3 at 2.96 and 3 at 3.32 Å), 6 In (3 at 3.06 and 3 at 3.22 Å) and 2 La at 3.74 and 3.77 Å", "Zn1": "4 In (3 at 2.71 and 1 at 2.83 Å), 3 Sc at 2.96 Å and 3 La at 3.61 Å", "Zn2": "3 In at 2.70 Å, 3 La at 3.19 Å and 3 Sc at 3.32 Å", "In1": "4 Zn (3 at 2.70 and 1 at 2.83 Å), 3 Sc at 3.06 Å and 3 La at 3.48 Å", "In2": "3 Zn at 2.71 Å, 3 Sc at 3.22 Å and 3 La at 3.27 Å"}, "lowest_mixture_of_other_formulas": [{"formula": "LaZnIn", "space_group": "P6_3mc", "share_of_atoms": 0.5, "formation_energy_eV_per_atom": -0.6, "structure_is_from": "our own calculations"}, {"formula": "ScZnIn", "space_group": "P6_3mc", "share_of_atoms": 0.5, "formation_energy_eV_per_atom": -0.479, "structure_is_from": "OQMD"}], "energy_above_that_mixture_meV_per_atom": 4}, "notes_on_the_results": {"notes": ["DFT reaches this structure both by itself and after a learned potential has taken the relaxation's first steps. No distortion of lower symmetry was looked for, except any that an order of spins or orbitals brings, so the crystal may be unstable against one.", "The formation energy is relative to double hcp La, hcp Sc (ferromagnetic in r²SCAN, unlike the real metal; the moments lower that metal by about 40 meV per Sc atom), hcp Zn and tetragonal In.", "No lower state came from starting with parallel or opposed spins.", "Its electrons could fill whole bands, but these overlap the next by at least 0.79 eV."]}, "run_times": {"relaxation_and_ground_state": ["The learned potential PET-MAD, first guess at the structure, which DFT may not use (6 atoms): 9 s on 4 vCPUs (AMD EPYC).", "r²SCAN single point, 8 runs: from 9 s (6 atoms, 288 k-points, light settings) to 20 s (6 atoms, 847 k-points) on 4 vCPUs (AMD EPYC), summing to 2.1 min.", "r²SCAN single point, 2 runs (12 atoms, 144 k-points, spin-polarised, light settings): 13 to 14 s each on 16 vCPUs (AMD EPYC).", "r²SCAN relaxation, 2 runs (6 atoms): 18 s (144 k-points, 5 steps) and 39 s (320 k-points, 10 steps) on 4 vCPUs (AMD EPYC).", "r²SCAN single point with band energies (6 atoms, 450 k-points, bands at 207 k-points): 34 s on 4 vCPUs (AMD EPYC).", "Together these used 22 vCPU-minutes."]}}